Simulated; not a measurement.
{"formula": "Al4GeS7", "space_group": "Pmn2_1", "property": "band gap", "method": {"name": "HSE06, without phonons or spin–orbit coupling, but for the values that name the coupling", "program": "dft", "known_error": "In our tests on 150 semiconductors to which it gave 1 to 4 eV, HSE06 missed the measured gap by 0.3 eV on average, and was up to about 1 eV too narrow in ionic ones."}, "notes": ["HSE06's band edges were sought on its k-mesh, at points where the ground state's bands lie at or near their edges, and where its own levels pointed to a narrower gap. So a place that symmetry doesn't fix is usually taken from those bands, and is only rough.", "Coordinates of k are in the reciprocal axes of the conventional cell."], "structure": {"cell": {"a": 15.062, "b": 6.283, "c": 6.061}, "sites": [["Al", "4b", 0.1219, 0.1763, 0], ["Al", "4b", 0.2497, 0.3281, 0.4698], ["Ge", "2a", 0, 0.6766, 0.6667], ["S", "2a", 0, 0.324, 0.8476], ["S", "4b", 0.1165, 0.825, 0.9052], ["S", "4b", 0.1253, 0.1848, 0.3623], ["S", "4b", 0.2456, 0.3288, 0.8528]], "relaxed_in": "r²SCAN", "starting_structure": "a calculated one from the Alexandria database"}, "values": {"band_gap_eV": 3.65, "gap_type": "indirect, but nearly direct", "valence_top_at": "near k = (0.42, 0.23, 0.43)", "conduction_bottom_at": "zone-boundary point k = (0, 0.5, 0)", "least_direct_gap_eV": 3.68, "least_direct_gap_at": "zone-boundary point k = (0, 0.5, 0)", "band_gap_with_spin_orbit_eV": 3.64}, "ground_state": {"method": "r²SCAN", "program": "dft", "energy_above_hull_meV_per_atom": 56, "band_gap_eV": 3.03, "magnetic_order": "none"}, "notes_on_the_results": {"notes": ["The gap with spin–orbit coupling is HSE06's, less the 0.01 eV that the coupling takes from the gap in r²SCAN on this structure."]}, "run_times": {"this_property": ["HSE06 single point with band energies (24 atoms, 12 k-points, bands at 10 k-points): 66 s on 16 vCPUs (AMD EPYC).", "r²SCAN+SOC single point with band energies (24 atoms, 18 k-points, with a search for the band edges over many further k-points): 2.6 min on 16 vCPUs (AMD EPYC).", "Together these used 59 vCPU-minutes.", "Of these, the runs added for a study of the band edges with spin–orbit coupling (methods run: r²SCAN+SOC) used 41 vCPU-minutes.", "A calculation may also rest on runs that weren't added for it."]}}